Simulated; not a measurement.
{"formula": "LiMo3O8", "space_group": "C2/m", "property": "relaxed structure and formation energy", "method": {"name": "r²SCAN+U (U = 2.7 eV on Mo)", "program": "dft", "known_error": "On oxides and halides with a U in our tests, it missed measured formation enthalpies by 0.03 eV per atom and volumes by 1% on average. Its competing phases and elements may have used any of our builds. Put on one zero, their energies agreed within 0.13 meV per atom in nine of ten, but about one magnetic run in fifty ended in another state."}, "notes": ["The hull is built from a list of measured and predicted phases of these elements, in the same method. Most of those were relaxed by a learned potential and then loosely by DFT, which in a few left the potential's cell as it was.", "The energies of the metals with a U, and of O₂, F₂ and Cl₂, each have a shift that is fitted to measured formation enthalpies.", "A label such as Mo1 counts that element's sites, in the structure's order.", "The formation energy is relative to bcc Li, Mo's fitted energy and O₂'s fitted energy.", "Its gap is called direct or indirect in the zone of the magnetic cell, which is twice as large as the crystal's primitive cell and folds its bands.", "The gap in r²SCAN+U may be too narrow, but a U on Mo or W can also open a gap in a crystal that is really a metal.", "r²SCAN+U can choose the wrong magnetic order, or give one to a crystal that really has none."], "caution": "Some of these results are doubtful; see the notes after them.", "structure": {"cell": {"a": 8.811, "b": 5.821, "c": 6.436, "beta": 92.13}, "sites": [["Li", "2a", 0, 0, 0], ["Mo", "2c", 0, 0, 0.5], ["Mo", "4i", 0.3535, 0, 0.2481], ["O", "4i", 0.2338, 0, 0.4618], ["O", "4i", 0.2428, 0, 0.0239], ["O", "8j", 0.0274, 0.2468, 0.7405]], "relaxed_in": "r²SCAN+U (U = 2.7 eV on Mo)", "before_relaxation": {"source": "a calculated one from the Alexandria database", "space_group": "C2/m", "cell": {"a": 8.998, "b": 5.923, "c": 6.715, "beta": 92.97}, "sites": [["Li", "2a", 0, 0, 0], ["Mo", "2c", 0, 0, 0.5], ["Mo", "4i", 0.3502, 0, 0.2541], ["O", "4i", 0.2325, 0, 0.4613], ["O", "4i", 0.2365, 0, 0.0362], ["O", "8j", 0.0323, 0.246, 0.7353]]}}, "values": {"formation_energy_eV_per_atom": -2.029, "energy_above_hull_meV_per_atom": 30, "band_gap_eV": 2.38, "gap_is_direct": true, "least_direct_gap_eV": 2.38, "density_g_per_cm3": 4.26, "volume_Å3_per_atom": 13.74, "magnetic_order": "antiferromagnetic", "kind_of_order_is_decided_in_this_method": true, "net_moment_μB_per_formula_unit": 0.0, "dimensions_of_bonding": 3, "is_polar": false, "nearest_neighbours_Å": {"Mo–O": 1.71, "Li–O": 2.14}, "neighbours": {"Li": "6 O (2 at 2.14 and 4 at 2.22 Å) [LiO₆ octahedron, angles 81 to 99°]", "Mo1": "6 O (2 at 2.08 and 4 at 2.12 Å) [MoO₆ octahedron, angles 85 to 95°]", "Mo2": "4 O (1 at 1.71, 1 at 1.76 and 2 at 1.81 Å) [MoO₄ tetrahedron]", "O1": "2 Mo at 1.76 and 2.08 Å (136° apart)", "O2": "1 Mo at 1.71 Å and 1 Li at 2.14 Å", "O3": "2 Mo at 1.81 and 2.12 Å and 1 Li at 2.22 Å"}, "shortest_distances_of_other_pairs_Å": {"Li–Mo": 3.22, "Mo–Mo": 3.55}, "lowest_mixture_of_other_formulas": [{"formula": "Li2Mo2O7", "space_group": "P-1", "share_of_atoms": 0.458, "formation_energy_eV_per_atom": -2.119, "structure_is_by_analogy": true}, {"formula": "MoO2", "space_group": "P4_2/mnm", "share_of_atoms": 0.359, "formation_energy_eV_per_atom": -2.052, "structure_is_from": "the Materials Project"}, {"formula": "Mo9O26", "space_group": "P2/c", "share_of_atoms": 0.182, "formation_energy_eV_per_atom": -1.916, "structure_is_from": "the Materials Project"}], "energy_above_that_mixture_meV_per_atom": 30}, "notes_on_the_results": {"notes": ["DFT reaches this structure both by itself and after a learned potential has taken the relaxation's first steps. No distortion of lower symmetry was looked for, except any that an order of spins or orbitals brings, so the crystal may be unstable against one.", "Through its 6 O, Li shares edges with 2 Mo, and corners with 6 Mo. Through its 6 O, Mo1 shares edges with 2 Li, and corners with 6 Mo (Mo–O–Mo 129 to 136°). Through its 4 O, Mo2 shares corners with 3 Li and 3 Mo (Mo–O–Mo 129 to 136°).", "Learned potentials relaxed some other structures of this formula and put them higher, and DFT didn't calculate them, so one may still be lower.", "Occupations of the d shells' natural orbitals, out of 1 for each spin, with U = 2.7 eV on Mo: Mo1, majority 0.97, 0.95 × 2, 0.28 × 2 and minority 0.25, 0.24, 0.10 × 2, 0.09; Mo2, majority 0.42, 0.41 × 2, 0.39, 0.38 and minority 0.42, 0.40, 0.39, 0.38, 0.35."]}, "run_times": {"relaxation_and_ground_state": ["The learned potential PET-MAD, first guess at the structure, which DFT may not use (12 atoms): 17 s on 4 vCPUs (AMD EPYC).", "r²SCAN+U single point, 8 runs: from 9 s (12 atoms, 60 k-points, light settings) to 40 s (24 atoms, 32 k-points, spin-polarised, light settings) on 4 vCPUs (Intel Xeon), summing to 3.0 min.", "r²SCAN+U single point, 6 runs (spin-polarised): from 6 s (24 atoms, 32 k-points, light settings) to 30 s (24 atoms, 144 k-points) on 16 vCPUs, summing to 83 s.", "r²SCAN+U relaxation, 3 runs (12 atoms, spin-polarised): from 6 s (128 k-points, 2 steps) to 20 s (5×5×5 k-mesh, 12 steps) on 16 vCPUs, summing to 36 s.", "r²SCAN+U single point with band energies, 3 runs (24 atoms, 144 k-points, spin-polarised): from 13 s (bands at 24 k-points) to 60 s (bands at 128 k-points) on 16 vCPUs, summing to 86 s.", "Together these used 68 vCPU-minutes."]}}